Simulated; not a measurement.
{"formula": "Y2InC", "space_group": "R-3m", "property": "Bader charges", "method": {"name": "r²SCAN, with Bader's analysis of the density", "program": "our DFT code", "known_error": "In our tests on over 100 crystals, our DFT code's and VASP's mean charges of an element differed by 0.01 e in the median, and by about 0.3 e at most, in perchlorates, where our DFT code's match a calculation with all the electrons."}, "notes": ["A Bader charge is not an oxidation state: in a salt it's usually smaller, and in an alloy it also counts how the atoms share the space.", "Our own script averages the atoms' charges, and gives any maximum of the density on a bond between two like atoms of a non-metal or metalloid to those atoms.", "Electrons between the atoms, as in an electride, count as an atom's unless the density has a maximum there."], "values": {"mean_charges_e": {"Y": 1.7, "In": -1.1, "C": -2.3}, "mean_basin_volumes_Å3": {"Y": 16.3, "In": 38.6, "C": 20.3}}, "structure": {"cell": {"a": 3.613, "c": 24.279}, "sites": [["Y", "6c", 0, 0, 0.2224], ["In", "3a", 0, 0, 0], ["C", "3b", 0, 0, 0.5]], "relaxed_in": "r²SCAN", "starting_structure": "a calculated one from the Alexandria database"}, "ground_state": {"method": "r²SCAN", "program": "our DFT code", "energy_above_hull_meV_per_atom": 85, "magnetic_order": "none"}, "run_times": {"this_property": ["Our DFT code, r²SCAN single point with Bader charges (4 atoms, 2,700 k-points): 15 s on 4 vCPUs (Intel Xeon)."]}}